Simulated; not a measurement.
{"formula": "Sr2IrZn3", "space_group": "Fmmm", "property": "plasma frequency and Fermi velocity", "method": {"name": "r²SCAN", "program": "The DFT code and BoltzTraP2 26.3.1", "known_error": "In our tests on 28 metals, its plasma frequencies missed the measured ones by 13% in the median and were mostly too high, most of all in the magnets Fe and FeSn, at 1.7 and 2.6 times the measured."}, "notes": ["BoltzTraP2 interpolated the bands from 2293 irreducible k-points. The sums over the Fermi surface are at 300 K, without spin–orbit coupling. The plasma frequency is Drude's, unscreened. All electrons are taken to have one mean free path λ, which isn't calculated. Correlations that make electrons heavier are left out."], "structure": {"cell": {"a": 8.727, "b": 8.838, "c": 14.916}, "sites": [["Sr", "8f", 0.25, 0.25, 0.25], ["Sr", "8g", 0.2428, 0, 0], ["Ir", "8i", 0, 0, 0.1616], ["Zn", "8i", 0, 0, 0.3272], ["Zn", "16m", 0, 0.2479, 0.0856]], "relaxed_in": "r²SCAN", "starting_structure": "a calculated one from the Alexandria database"}, "values": {"plasma_frequency_eV": 3.91, "rms_fermi_velocity_1e5_m_per_s": 4.81, "resistivity_times_mean_free_path_1e-16_ohm_m2": 17.4, "lowest_plasma_frequency_eV": 2.34, "highest_plasma_frequency_eV": 4.69, "resistivity_times_mean_free_path_along_best_axis_1e-16_ohm_m2": 12.0, "resistivity_times_mean_free_path_along_worst_axis_1e-16_ohm_m2": 47.8}, "ground_state": {"method": "r²SCAN", "program": "dft", "energy_above_hull_meV_per_atom": 67, "magnetic_order": "none"}, "notes_on_the_results": {"notes": ["The plasma frequency is 4.69 eV along b, 4.28 along c and 2.34 along a, with a root mean square of 3.91. On their own k-mesh, these sums have 0.60 states per eV and atom at the Fermi level.", "The resistivity times λ is 12.0 × 10⁻¹⁶ Ω m² along b, 14.7 along c and 47.8 along a, with a harmonic mean of 17.4."]}, "run_times": {"this_property": ["r²SCAN single point with band energies, 10 runs (12 atoms, 189 k-points): from 12 s (bands at 54 k-points) to 54 s (bands at 1,146 k-points) on 16 vCPUs, summing to 5.6 min.", "BoltzTraP2, band interpolation and Boltzmann transport, 5 runs (12 atoms, 6 bands): from 3 s (54 irreducible k-points) to 31 s (2,293 irreducible k-points) on 4 vCPUs (AMD EPYC), summing to 53 s.", "Together these used 94 vCPU-minutes."]}}